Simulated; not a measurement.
{"series": "Ions by the loss of F from SnFₙ, in the gas", "what_changes": "the number of F ligands, n", "about": "These values are gathered from the members' own records, and the series may have further members that aren't given here. A pair of members is compared in the methods that have both. The methods disagree on it if two put it in opposite orders, each by more than any stated margin, and it's otherwise too close to tell if one is within that margin. Signs are counted likewise. A percentage is null where the mean size is within the margin. Agreement between methods doesn't show that they're right.", "quantities": [{"quantity": "the threshold at 0 K of dissociative attachment, with the electron on what is lost, in eV", "methods_and_checks": ["A threshold is the least energy that an electron has to bring for the parts at rest, with no barrier or resonance calculated, and a negative one means that the step gives out energy. Single points in PySCF, in a triple-zeta basis with diffuse functions (quadruple zeta for CCSD(T)), on ωB97X-D3(BJ) structures, with a shared spin–orbit shift and, unless the value is vertical, zero-point energy. A member may never have been made. Each ion has the lowest form that any start reached. Other isomers weren't searched for, and may lie lower. Thresholds of attachment aren't checked against measurements."], "members": [{"member": "e⁻ + SnF → Sn + F⁻", "note": "One determinant may give only part of the spin–orbit lowering of the free Sn, so thresholds that produce it may be too high.", "ωB97M-V": 1.59, "PBE0-D3(BJ)": 1.6, "r²SCAN-D4": 1.69, "B2GP-PLYP-D3(BJ)": 1.55, "CCSD(T)": 1.55}, {"member": "e⁻ + SnF2 → SnF + F⁻", "ωB97M-V": 1.88, "PBE0-D3(BJ)": 1.88, "r²SCAN-D4": 1.97, "B2GP-PLYP-D3(BJ)": 1.85, "CCSD(T)": 1.92}, {"member": "e⁻ + SnF3 → SnF2 + F⁻", "ωB97M-V": -0.77, "PBE0-D3(BJ)": -0.66, "r²SCAN-D4": -0.5, "B2GP-PLYP-D3(BJ)": -0.88, "CCSD(T)": -0.78}, {"member": "e⁻ + SnF4 → SnF3 + F⁻", "ωB97M-V": 1.17, "PBE0-D3(BJ)": 1.15, "r²SCAN-D4": 1.17, "B2GP-PLYP-D3(BJ)": 1.14, "CCSD(T)": 1.33}], "agreement": {"margin": 0.05, "all methods": {"on_each_member's_sign": {"agree": 4, "disagree": 0}, "on_each_pair's_order": {"agree": 6, "disagree": 0}}, "PBE0-D3(BJ) against ωB97M-V": {"on_each_member's_sign": {"agree": 4, "disagree": 0}, "on_each_pair's_order": {"agree": 6, "disagree": 0}, "mean_difference": 0.025, "mean_absolute_difference_as_percent_of_the_mean_size": 2.6, "mean_absolute_difference_in_changes_between_members_as_percent_of_their_mean_size": 4.8}, "r²SCAN-D4 against ωB97M-V": {"on_each_member's_sign": {"agree": 4, "disagree": 0}, "on_each_pair's_order": {"agree": 6, "disagree": 0}, "mean_difference": 0.115, "mean_absolute_difference_as_percent_of_the_mean_size": 8.5, "mean_absolute_difference_in_changes_between_members_as_percent_of_their_mean_size": 9.8}, "B2GP-PLYP-D3(BJ) against ωB97M-V": {"on_each_member's_sign": {"agree": 4, "disagree": 0}, "on_each_pair's_order": {"agree": 6, "disagree": 0}, "mean_difference": -0.0525, "mean_absolute_difference_as_percent_of_the_mean_size": 3.9, "mean_absolute_difference_in_changes_between_members_as_percent_of_their_mean_size": 3.0}, "CCSD(T) against ωB97M-V": {"on_each_member's_sign": {"agree": 4, "disagree": 0}, "on_each_pair's_order": {"agree": 6, "disagree": 0}, "mean_difference": 0.0375, "mean_absolute_difference_as_percent_of_the_mean_size": 4.6, "mean_absolute_difference_in_changes_between_members_as_percent_of_their_mean_size": 7.8}}}, {"quantity": "the threshold at 0 K of dissociative ionisation, in eV", "methods_and_checks": ["A threshold is the least energy that an electron has to bring for the parts at rest, with no barrier or resonance calculated, and a negative one means that the step gives out energy. Single points in PySCF, in a triple-zeta basis with diffuse functions (quadruple zeta for CCSD(T)), on ωB97X-D3(BJ) structures, with a shared spin–orbit shift and, unless the value is vertical, zero-point energy. A member may never have been made. Each ion has the lowest form that any start reached. Other isomers weren't searched for, and may lie lower. The check that follows covers only the members that are marked as within it. On 16 measured thresholds of dissociative ionisation (of halomethanes, three hydrides and three carbonyls), ωB97M-V is off by a mean of 0.25 eV (2.1%), which passes the limit of 3% that was set beforehand, as do its trends."], "members": [{"member": "e⁻ + SnF → Sn⁺ + F + 2 e⁻", "ωB97M-V": 11.97, "PBE0-D3(BJ)": 11.97, "r²SCAN-D4": 12.23, "B2GP-PLYP-D3(BJ)": 11.96, "CCSD(T)": 12.03}, {"member": "e⁻ + SnF2 → SnF⁺ + F + 2 e⁻", "ωB97M-V": 12.44, "PBE0-D3(BJ)": 12.38, "r²SCAN-D4": 12.6, "B2GP-PLYP-D3(BJ)": 12.42, "CCSD(T)": 12.5}, {"member": "e⁻ + SnF3 → SnF2⁺ + F + 2 e⁻", "ωB97M-V": 13.62, "PBE0-D3(BJ)": 13.51, "r²SCAN-D4": 13.67, "B2GP-PLYP-D3(BJ)": 13.61, "CCSD(T)": 13.72}, {"member": "e⁻ + SnF4 → SnF3⁺ + F + 2 e⁻", "ωB97M-V": 14.65, "PBE0-D3(BJ)": 14.53, "r²SCAN-D4": 14.67, "B2GP-PLYP-D3(BJ)": 14.66, "CCSD(T)": 14.77}], "agreement": {"margin": 0.05, "all methods": {"on_each_member's_sign": {"agree": 4, "disagree": 0}, "on_each_pair's_order": {"agree": 6, "disagree": 0}}, "PBE0-D3(BJ) against ωB97M-V": {"on_each_member's_sign": {"agree": 4, "disagree": 0}, "on_each_pair's_order": {"agree": 6, "disagree": 0}, "mean_difference": -0.0725, "mean_absolute_difference_as_percent_of_the_mean_size": 0.6, "mean_absolute_difference_in_changes_between_members_as_percent_of_their_mean_size": 4.4}, "r²SCAN-D4 against ωB97M-V": {"on_each_member's_sign": {"agree": 4, "disagree": 0}, "on_each_pair's_order": {"agree": 6, "disagree": 0}, "mean_difference": 0.123, "mean_absolute_difference_as_percent_of_the_mean_size": 0.9, "mean_absolute_difference_in_changes_between_members_as_percent_of_their_mean_size": 9.0}, "B2GP-PLYP-D3(BJ) against ωB97M-V": {"on_each_member's_sign": {"agree": 4, "disagree": 0}, "on_each_pair's_order": {"agree": 6, "disagree": 0}, "mean_difference": -0.0075, "mean_absolute_difference_as_percent_of_the_mean_size": 0.1, "mean_absolute_difference_in_changes_between_members_as_percent_of_their_mean_size": 1.0}, "CCSD(T) against ωB97M-V": {"on_each_member's_sign": {"agree": 4, "disagree": 0}, "on_each_pair's_order": {"agree": 6, "disagree": 0}, "mean_difference": 0.085, "mean_absolute_difference_as_percent_of_the_mean_size": 0.6, "mean_absolute_difference_in_changes_between_members_as_percent_of_their_mean_size": 2.4}}}, {"quantity": "the threshold at 0 K of dissociative attachment, with the electron on what remains, in eV", "methods_and_checks": ["A threshold is the least energy that an electron has to bring for the parts at rest, with no barrier or resonance calculated, and a negative one means that the step gives out energy. Single points in PySCF, in a triple-zeta basis with diffuse functions (quadruple zeta for CCSD(T)), on ωB97X-D3(BJ) structures, with a shared spin–orbit shift and, unless the value is vertical, zero-point energy. A member may never have been made. Each ion has the lowest form that any start reached. Other isomers weren't searched for, and may lie lower. Thresholds of attachment aren't checked against measurements."], "members": [{"member": "e⁻ + SnF → Sn⁻ + F", "ωB97M-V": 3.81, "PBE0-D3(BJ)": 3.57, "r²SCAN-D4": 3.62, "B2GP-PLYP-D3(BJ)": 3.78, "CCSD(T)": 3.66}, {"member": "e⁻ + SnF2 → SnF⁻ + F", "ωB97M-V": 4.16, "PBE0-D3(BJ)": 3.94, "r²SCAN-D4": 4.03, "B2GP-PLYP-D3(BJ)": 4.16, "CCSD(T)": 4.15}, {"member": "e⁻ + SnF3 → SnF2⁻ + F", "ωB97M-V": 1.5, "PBE0-D3(BJ)": 1.44, "r²SCAN-D4": 1.63, "B2GP-PLYP-D3(BJ)": 1.43, "CCSD(T)": 1.51}, {"member": "e⁻ + SnF4 → SnF3⁻ + F", "ωB97M-V": 0.37, "PBE0-D3(BJ)": 0.34, "r²SCAN-D4": 0.49, "B2GP-PLYP-D3(BJ)": 0.31, "CCSD(T)": 0.5}], "agreement": {"margin": 0.05, "all methods": {"on_each_member's_sign": {"agree": 4, "disagree": 0}, "on_each_pair's_order": {"agree": 6, "disagree": 0}}, "PBE0-D3(BJ) against ωB97M-V": {"on_each_member's_sign": {"agree": 4, "disagree": 0}, "on_each_pair's_order": {"agree": 6, "disagree": 0}, "mean_difference": -0.138, "mean_absolute_difference_as_percent_of_the_mean_size": 5.6, "mean_absolute_difference_in_changes_between_members_as_percent_of_their_mean_size": 5.8}, "r²SCAN-D4 against ωB97M-V": {"on_each_member's_sign": {"agree": 4, "disagree": 0}, "on_each_pair's_order": {"agree": 6, "disagree": 0}, "mean_difference": -0.0175, "mean_absolute_difference_as_percent_of_the_mean_size": 5.8, "mean_absolute_difference_in_changes_between_members_as_percent_of_their_mean_size": 8.8}, "B2GP-PLYP-D3(BJ) against ωB97M-V": {"on_each_member's_sign": {"agree": 4, "disagree": 0}, "on_each_pair's_order": {"agree": 6, "disagree": 0}, "mean_difference": -0.04, "mean_absolute_difference_as_percent_of_the_mean_size": 1.6, "mean_absolute_difference_in_changes_between_members_as_percent_of_their_mean_size": 1.8}, "CCSD(T) against ωB97M-V": {"on_each_member's_sign": {"agree": 4, "disagree": 0}, "on_each_pair's_order": {"agree": 6, "disagree": 0}, "mean_difference": -0.005, "mean_absolute_difference_as_percent_of_the_mean_size": 3.0, "mean_absolute_difference_in_changes_between_members_as_percent_of_their_mean_size": 6.3}}}]}